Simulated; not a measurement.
{"formula": "La2Ni3Si2", "space_group": "C2/m", "property": "Bader charges", "method": {"name": "r²SCAN, with Bader's analysis of the density", "program": "our DFT code", "known_error": "In our tests on over 100 crystals, our DFT code's and VASP's mean charges of an element differed by 0.01 e in the median, and by about 0.3 e at most, in perchlorates, where our DFT code's match a calculation with all the electrons."}, "notes": ["Sites are numbered by element in the order of the structure's list, and are given only where an element's atoms differ by 0.05 e or more.", "A Bader charge is not an oxidation state: in a salt it's usually smaller, and in an alloy it also counts how the atoms share the space.", "Our own script averages the atoms' charges, and gives any maximum of the density on a bond between two like atoms of a non-metal or metalloid to those atoms.", "Electrons between the atoms, as in an electride, count as an atom's unless the density has a maximum there."], "structure": {"cell": {"a": 11.115, "b": 3.751, "c": 6.939, "beta": 120.29}, "sites": [["La", "4i", 0.3698, 0, 0.2473], ["Ni", "2a", 0, 0, 0], ["Ni", "4i", 0.1594, 0, 0.4208], ["Si", "4i", 0.3623, 0, 0.7831]], "relaxed_in": "r²SCAN", "starting_structure": "a calculated one from the Alexandria database"}, "values": {"mean_charges_e": {"La": 1.22, "Ni": -0.6, "Si": -0.32}, "charges_of_unlike_sites_e": {"Ni1": -0.51, "Ni2": -0.64}, "mean_basin_volumes_Å3": {"La": 22.7, "Ni": 15.5, "Si": 16.5}}, "ground_state": {"method": "r²SCAN", "program": "our DFT code", "energy_above_hull_meV_per_atom": 104, "magnetic_order": "none"}, "notes_on_the_results": {"notes": ["The remaining notes are on the crystal's structure and ground state.", "The crystal lies 104 meV per atom above another structure of this formula, a measured one (COD 7245811) in space group P2_1/c."]}, "run_times": {"this_property": ["Our DFT code, r²SCAN single point with Bader charges (7 atoms, 735 k-points): 14 s on 16 vCPUs (Intel Xeon)."]}}